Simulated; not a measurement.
{"material": "amorphous Si₆₁La₃₉ oxynitride with 20% N", "nominal_atomic_percent": {"La": 14.77, "N": 12.43, "O": 49.71, "Si": 23.1}, "how_its_cells_were_made": "The learned potential PET-MAD-S 1.6 cooled 6 melts of about 102 atoms (starting temperature 3700 to 4200 K) at 82 to 93 K/ps, with its pressure corrected to DFT's, to 45% of their starting temperature, and then to 300 K in a few ps. VASP, in r²SCAN+rVV10 without spin, then relaxed each glass's atoms and volume at 0 K. Springs kept the hot anions from pairing. So fast a quench leaves more disorder than a real glass has, and the composition may really crystallise or unmix.", "cell": "Number 4 of 6. One cell's values scatter about the glass's.", "atoms_in_the_cell": {"La": 16, "N": 12, "O": 50, "Si": 22}, "structure": {"method": "A learned potential's quench, last relaxed in r²SCAN+rVV10 by our DFT code.", "cubic_cell_side_angstrom": 11.222, "positions_angstrom": {"La": [[9.43, 5.13, 2.43], [3.47, 8.73, 4.39], [10.99, 5.86, 9.72], [7.28, 8.79, 3.41], [5.16, 5.97, 2.25], [9.88, 0.95, 2.98], [1.75, 5.88, 5.93], [7.73, 4.33, 10.23], [1.67, 9.6, 8.91], [7.19, 6.8, 7.65], [2.2, 3.07, 8.04], [5.02, 0.85, 9.59], [9.62, 4.15, 6.61], [5.53, 8.56, 10.58], [10.99, 8.78, 1.72], [3.6, 1.02, 3.24]], "N": [[2.41, 2.6, 1.28], [8.45, 9.13, 8.21], [10.8, 3.01, 1.5], [1.21, 1.78, 3.58], [5.34, 8.61, 6.53], [9.27, 6.12, 0.32], [8.97, 8.95, 10.92], [3.14, 11.2, 0.06], [1.72, 10.16, 5.81], [0.64, 1.53, 10.5], [5.72, 2.09, 2.53], [3.38, 1.22, 5.65]], "O": [[1.26, 4.44, 3.03], [1.57, 9.0, 0.07], [11.08, 11.0, 1.07], [3.5, 4.92, 9.92], [4.64, 3.91, 0.73], [2.4, 0.44, 8.07], [0.46, 4.91, 7.7], [4.73, 6.97, 8.61], [7.47, 6.11, 3.56], [10.2, 10.15, 6.31], [7.54, 10.04, 5.78], [4.0, 8.6, 0.88], [5.26, 7.9, 3.39], [8.36, 10.31, 1.88], [9.58, 7.64, 3.31], [7.06, 7.74, 1.22], [6.34, 2.28, 10.91], [6.67, 10.57, 10.9], [7.08, 4.21, 1.3], [10.65, 10.52, 9.53], [8.86, 7.91, 5.81], [2.71, 7.86, 7.16], [8.96, 5.48, 8.41], [0.48, 6.54, 1.78], [2.53, 10.0, 2.5], [1.27, 4.11, 10.7], [7.19, 6.93, 10.07], [0.79, 1.43, 6.38], [7.86, 0.99, 3.92], [1.57, 3.67, 5.65], [7.61, 3.57, 4.01], [10.9, 10.17, 3.8], [9.04, 0.57, 11.0], [2.83, 5.39, 1.16], [4.08, 9.41, 8.85], [5.96, 4.81, 8.69], [10.91, 8.11, 9.02], [2.59, 6.63, 3.5], [5.29, 4.95, 4.28], [7.47, 5.14, 6.04], [5.6, 0.16, 7.02], [5.86, 2.13, 5.27], [0.22, 8.06, 5.22], [4.64, 2.36, 7.79], [10.02, 3.54, 10.09], [3.5, 4.99, 7.36], [10.36, 5.74, 5.02], [10.34, 2.74, 4.87], [5.27, 10.42, 4.52], [3.21, 2.42, 10.23]], "Si": [[6.87, 4.96, 4.55], [1.09, 2.94, 2.35], [4.19, 8.26, 7.68], [10.03, 7.3, 4.82], [4.43, 5.3, 8.65], [1.79, 5.82, 2.33], [8.2, 7.37, 0.08], [2.28, 1.43, 11.22], [10.67, 0.32, 10.84], [2.13, 0.42, 6.44], [5.89, 10.13, 6.0], [8.79, 9.41, 6.62], [0.71, 2.44, 5.05], [4.85, 1.56, 6.4], [11.22, 3.06, 11.07], [6.76, 2.13, 3.88], [9.68, 9.13, 9.34], [8.17, 10.46, 0.29], [5.96, 2.99, 1.13], [3.05, 4.0, 0.12], [2.8, 9.71, 0.89], [0.21, 9.76, 5.27]]}}, "density": {"method": "The volume that VASP's r²SCAN+rVV10 gave after the learned potential's quench.", "known_error": "It was 4% from the measured density (root mean square) in 45 oxide glasses and dense films.", "g_per_cm3": 4.48}, "thermal_conductivity": {"method": "Calculated by the harmonic theory of Allen and Feldman, in r²SCAN+rVV10 without spin, by our plane-wave PAW DFT code. That relaxed the cell's atoms again at its volume, to 0.003 eV/Å, and found its force constants by perturbation theory, at 500 eV and Γ. They were interpolated to 4×4×4 wavevectors, with the long-ranged forces of the Born charges. A mode's diffusivity sums its couplings to the others by the heat flux, and we gave that sum's delta function a Gaussian's standard deviation of 1.3 meV, which is four spacings of the lower half of the modes. The modes have Bose–Einstein statistics, and the structure is frozen at every temperature. Anharmonicity, the long free paths of sound waves, any electrons' heat and a film's interfaces are left out.", "known_error": "It usually reads low, and it failed its check on films. For about 55 bulk oxide glasses at room temperature, it gave a median 0.8 of the measured value, and 0.65 to 1.1 for eight in ten. About a quarter of those were measured as diffusivities, which we multiplied by our own heat capacities. For 19 oxide and nitride films the median was 0.8 too, but that range was 0.5 to 1.6, and it predicted the changes between one laboratory's films no better than assuming none. In–Zn and In–Ga–Zn oxides read 0.45 to 0.75, and no oxide of Hf or Zr could be checked. Other temperatures are nearly unchecked, and the cold values can be much lower still, as Si₃N₄'s was at 100 K.", "cautions": ["Some of these results are doubtful; see the notes after them."], "at_300_k_w_per_m_k": 0.658, "along_x_y_and_z_at_300_k_w_per_m_k": [0.658, 0.672, 0.645], "by_temperature_w_per_m_k": {"100 K": 0.35, "150 K": 0.468, "200 K": 0.552, "250 K": 0.613, "300 K": 0.658, "400 K": 0.719, "500 K": 0.756, "600 K": 0.78}, "notes_on_the_results": {"cautions": ["In this cell, some interpolated modes away from Γ are imaginary, and are left out."]}}, "dielectric_response": {"method": "Perturbation theory in r²SCAN+rVV10 by our DFT code, on a shifted 2×2×2 mesh, with the ions' part from the harmonic modes at Γ. One soft mode can dominate that part in a cell.", "known_error": "These weren't themselves checked against measurements. In 356 oxide cells both constants were a median 2% above those of a method in VASP, whose static constant erred by about 25% against measured oxides. That one was 1.6 to 1.8 times too high for five of nine films with much La or Zr, and only 0.4 to 0.6 of the four highest measured constants, those of Nb₂O₅, SrTa₂O₆, LaLuO₃ and a bismuth borate.", "electronic_dielectric_constant": 3.46, "static_dielectric_constant": 25.5, "mean_born_charges_e": {"La": 4.02, "N": -2.37, "O": -2.11, "Si": 3.18}}, "run_times": ["r²SCAN+rVV10 relaxation, perturbation theory with a field and Allen–Feldman sums in our DFT code (100 atoms): 573 s on 16 vCPUs (AMD EPYC)."]}